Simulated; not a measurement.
{"step": "SiH2I* → SiHI* + H*", "face": "PtSi(011)", "about": "Part of a network of reactions for the thermal atomic layer deposition of PtSi on itself. The slab was cut from the crystal at rev-vdW-DF2's lattice (a = 5.657, b = 3.626, c = 5.967 Å), and is 8.2 Å thick, with its lowest 50% of atoms held and Si outermost. In rev-vdW-DF2 it had the lowest surface energy of 37 endings of 9 low-index faces that aren't polar, each in its smallest cell, at chemical potentials midway between those of the film's equilibria with its two neighbouring solids. In rev-vdW-DF2's tests of this slab with Cl, CO and an adatom, a finer k-mesh than the energies' moved an energy of adsorption by up to 0.02 eV (1.4%), and more held layers by 0.11 eV (9.7%), where the percentages are of those energies' mean size.", "method": "Plane-wave PAW DFT in our DFT code. rev-vdW-DF2 made the structures and vibrations, from starts that learned potentials proposed, and r²SCAN+rVV10, optB88-vdW and RPBE are single points on those structures. optB88-vdW is close kin to rev-vdW-DF2, so their agreement shows little, and RPBE has no dispersion, so it binds large fragments too weakly. A star marks what is adsorbed. Each fragment is alone in its cell on a clean face, where a film that grows is crowded and rough. Energies are electronic, with no zero-point energy unless they say so. The slab is Pt48Si48, with its lowest 48 atoms held, in a cell of 1.58 nm² by 25 Å, with a dipole correction. Its k-mesh is 2×2 shifted for structures and 2×2 shifted for energies, which are extrapolated from a Gaussian smearing of 0.2 eV. Each energy had a search for lower electronic states. rev-vdW-DF2's also tested for a magnet, and the other methods have spin only where it found one. Wavenumbers are with the slab held still, so by the reduced mass the stretch of a bond to one of its atoms is too low, by up to about half where that atom is much the lighter. Reactants and products are each at their lowest found, and apart, from runs that aren't among those timed here. Atoms count as bonded within 1.22 times the sum of their covalent radii plus 0.1 Å, and hollows of different stacking aren't told apart.", "search": "The learned potential PET-MAD began 18 scans and 40 guesses with the bonds half made, and refined the lowest, which it also tried at 24 other places. Another learned potential climbed from 32 copies of the lowest tops. DFT tried 4 of the lowest paths, and a lower one may exist. Moves between sites and conformers are taken to be faster than the step. One calculator jumped between all these structures, which is the likely cause of any warning on its trajectory's energy.", "known_errors": ["Against 15 barriers of small molecules on Ru, Rh, Ir and NiAl, derived from measurements (three are those of functionals that match molecular beams, one of them RPBE), the mean absolute error was 0.41 eV (46% of the mean size) in rev-vdW-DF2, 0.50 (55%) in r²SCAN+rVV10, 0.35 (39%) in optB88-vdW and 0.16 (18%) in RPBE. On average rev-vdW-DF2 put the 7 from the gas 0.56 eV (77%) too low, the 5 splittings on the surface 0.29 eV (31%) too low and the 3 recombinations 0.28 eV (22%) too high. In rev-vdW-DF2, 29 differences between them of over 0.2 eV (0.87 on average) were 58% off, and 86% had the right sign. So rev-vdW-DF2 missed our pass mark (0.2 eV and 25%, with differences under 50% off and 85% right in sign). RPBE met it. Trends between faces are barely tested. No measured case had a halogen, a precursor or a large ligand, or was on Mo or a silicide.", "A random 162 steps were searched again on PET-MAD alone, about three times as hard and from another seed. In rev-vdW-DF2 its top was over 0.1 eV lower (about 14% of a typical barrier) in 24, and that much higher in 11. Only 10 of the lower ones were converged saddles that lead to the products, and those were at most 0.5 eV lower.", "As a test of the program alone, VASP made r²SCAN+rVV10 single points on the same structures for 1099 steps of smaller fragments without spin. Its barriers differed from our DFT code's by a mean 0.004 eV (0.6% of their mean size), and by at most 0.03."], "outcome": "The top is a saddle that was converged on DFT's forces, with a negative curvature along its mode. DFT relaxations from its two sides gave the structures before and after it. Those could stop at 0.05 eV/Å, so either may be a shelf and no true minimum.", "top_above_the_reactants_eV": {"rev-vdW-DF2": 0.51, "r²SCAN+rVV10": 0.62, "optB88-vdW": 0.58, "RPBE": 0.75, "range": "0.24 eV, 39% of their mean size (0.11 eV without RPBE)"}, "reaction_energy_eV": {"rev-vdW-DF2": -0.32, "r²SCAN+rVV10": -0.33, "optB88-vdW": -0.28, "RPBE": -0.16, "range": "0.17 eV, 62% of their mean size (0.05 eV without RPBE)", "signs": "agree"}, "rates": {"about": "By transition-state theory, at kT/h over the highest in free energy of the top and the two sides, with no tunnelling, diffusion or count of equivalent paths. Where two fragments meet, a constant is per site, and is to be multiplied by both coverages. The adsorbate's atoms vibrate harmonically on a rigid slab, with imaginary modes and those under 50 cm⁻¹ raised to that, which understates the entropy of what is loosely bound.", "°C": [200, 300, 400], "forward": {"rev-vdW-DF2_zero_point_change_to_the_top_eV": -0.06, "rev-vdW-DF2_prefactor_over_the_top_at_300_°C_per_s": "1.4e+12", "log10_rate_constant_per_s": {"rev-vdW-DF2": [7.3, 8.2, 8.8], "r²SCAN+rVV10": [6.1, 7.2, 8.0], "optB88-vdW": [6.6, 7.6, 8.3], "RPBE": [4.8, 6.1, 7.0], "range": [2.5, 2.1, 1.8], "range_without_RPBE": [1.2, 1.0, 0.8]}}, "backward": {"rev-vdW-DF2_zero_point_change_to_the_top_eV": -0.05, "rev-vdW-DF2_prefactor_over_the_top_at_300_°C_per_s": "3.6e+12", "log10_rate_constant_per_s": {"rev-vdW-DF2": [4.1, 5.6, 6.7], "r²SCAN+rVV10": [2.9, 4.6, 5.8], "optB88-vdW": [3.9, 5.4, 6.5], "RPBE": [3.3, 5.0, 6.1], "range": [1.2, 1.0, 0.9], "range_without_RPBE": [1.2, 1.0, 0.9]}}}, "in_rev-vdW-DF2": {"apart": {"SiH2I*": "Si to 1 Si", "H*": "H to 1 Si", "SiHI*": "Si to 2 Pt and 1 Si"}, "along_the_path": {"before": {"eV_against_the_top_on_the_structures_mesh": -0.33, "parting_Si1–H3_Å": 1.49, "bonded": "Si to 1 Pt; I to 1 Si"}, "top": {"eV_against_the_top_on_the_structures_mesh": 0.0, "parting_Si1–H3_Å": 1.91, "bonded": "Si to 2 Pt; H to 1 Si"}, "after": {"eV_against_the_top_on_the_structures_mesh": -0.52, "parting_Si1–H3_Å": 3.28, "bonded": "Si to 2 Pt; H to 1 Si"}}, "at_the_top": {"bonds_to_the_slab_Å": {"Si1–Pt(s)": [2.39, 2.86], "H3–Si(s)": [1.59]}, "own_bonds_Å": {"Si1–H2": 1.5, "Si1–I4": 2.52}, "bader_charge_e": -0.12, "bader_charges_e": {"Si1": 1.55, "H2": -0.62, "H3": -0.62, "I4": -0.43}, "work_function_eV": {"clean": 5.07, "with_it": 5.08}, "d_band_centre_of_the_bonded_atoms_when_clean_eV": -3.4, "largest_move_of_a_slab_atom_Å": 0.22, "wavenumbers_cm-1": "43i 21 48 136 239 312 373 488 664 714 1605 2110", "structure_Å": "Si1 0.00 0.00 1.17; H2 1.05 0.67 1.99; H3 0.80 -1.73 1.24; I4 -1.52 -0.97 2.92; Pt(s) 1.58 -0.06 -1.21; Pt(s) -1.13 0.86 -0.75; Si(s) 1.34 -2.31 -0.14"}}, "run_times": ["a search for a fragment's poses with the learned potential PET-MAD (100 atoms): 241 s on 16 vCPUs (AMD EPYC).", "a search for a step's saddles with the learned potential PET-MAD (100 atoms): 848 s on 16 vCPUs (AMD EPYC).", "rev-vdW-DF2 search for a saddle and its ends in our DFT code, with the learned potential PET-MAD choosing the steps, 2 runs (100 atoms): 745 to 2,187 s each on 16 vCPUs (AMD EPYC, Intel Xeon).", "rev-vdW-DF2 relaxation of a slab in our DFT code (96 atoms): 43 s on 16 vCPUs (AMD EPYC).", "rev-vdW-DF2 single point on a slab in our DFT code, with a search for lower electronic states, 3 runs (96 to 100 atoms): 25 to 327 s each on 16 vCPUs (AMD EPYC).", "r²SCAN+rVV10 single point on a slab in our DFT code, with a search for lower electronic states, 2 runs (96 to 100 atoms): 137 to 141 s each on 16 vCPUs (AMD EPYC).", "optB88-vdW single point on a slab in our DFT code, with a search for lower electronic states, 2 runs (96 to 100 atoms): 42 to 73 s each on 16 vCPUs (AMD EPYC, Intel Xeon).", "RPBE single point on a slab in our DFT code, with a search for lower electronic states, 2 runs (96 to 100 atoms): 25 to 39 s each on 16 vCPUs (AMD EPYC, Intel Xeon).", "searches for saddles and their ends with a learned potential, and not DFT (100 atoms): 19 s on one shared H100.", "rev-vdW-DF2 force constants of an adsorbate by finite differences in our DFT code (100 atoms): 545 s on 16 vCPUs (AMD EPYC)."]}